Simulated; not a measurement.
{"formula": "LaYO2", "space_group": "R-3m", "property": "phonon-limited electrical resistivity", "method": {"name": "An attempt at harmonic phonons and their coupling to the electrons by linear response in r²SCAN, without spin–orbit coupling, and then at the Boltzmann equation, whose result our own script scales to the converged plasma energy", "program": "dft"}, "notes": ["The DFT code relaxed the crystal again in r²SCAN, where its volume is the same. Linear response gave its harmonic phonons and their coupling to the electrons, on a mesh that stands for a supercell 11 Å wide. The electrons' smearing of 0.4 eV, with which the phonons were calculated, can hide a weak charge-density wave. For the sums over the Fermi surface, the phonons and their coupling were interpolated onto a much denser mesh."], "caution": "Some of these results are doubtful; see the notes after them.", "structure": {"cell": {"a": 3.857, "c": 19.501}, "sites": [["La", "3a", 0, 0, 0], ["Y", "3b", 0, 0, 0.5], ["O", "6c", 0, 0, 0.3886]], "relaxed_in": "r²SCAN", "starting_structure": "a calculated one from the Alexandria database"}, "values": {"resistivity_300K_microohm_cm": null}, "ground_state": {"method": "r²SCAN", "program": "dft", "energy_above_hull_meV_per_atom": 120, "magnetic_order": "none"}, "notes_on_the_results": {"notes": ["No value is given. It is a semimetal or a poor metal, with a plasma energy of 1.3 eV in r²SCAN, whose few carriers depend too much on the functional and the mesh.", "The run's numbers follow all the same. They may be far off.", "By the Boltzmann equation, phonons give a perfect crystal 56.3 μΩ cm at 300 K, as the inverse of its mean conductivity. It is 41.3 in the plane of a and b, and 205 along c.", "Carriers, in r²SCAN: a plasma energy of 1.28 eV, 0.14 states per eV per atom at the Fermi level, and a root mean square speed of 0.31 × 10⁶ m/s. The plasma energy is a root mean square over directions. It is 1.49 in the plane of a and b, and 0.686 along c. The density of states is averaged over much less than 0.1 eV, and a mean over that range differs from it.", "Scattering: λ = 0.09, and λ_tr = 0.09 with each collision counted by how much it turns the current. Half of λ_tr comes from phonons under 14.7 meV. The lifetime, by Drude's formula, is 53.2 fs.", "In μΩ cm, the resistivity is 1207 λ_tr over the square of the plasma energy in eV, times 0.93 for how fully 300 K excites the phonons, and times 0.92 for the rest: the current favours the states that scatter least, and the bands change within kT of the Fermi level. With only the temperature and the phonons' excitation changed, as in Ziman's formula, it rises by 0.375% per K at 300 K, and falls to 8.96 μΩ cm at 77 K, where that formula errs high. Half of the resistivity at 77 K comes from phonons under 11.6 meV.", "The mean free path, weighted by the current, is 18.1 nm. A square wire 8 nm wide along a, the best of three directions at right angles, would have 112 μΩ cm, if its walls scatter every electron diffusely. Wires in other directions may differ: in our two tests on cubic metals, they gave up to 7% more in NiAl, and about twice as much in ReO₃.", "By Drude's formula, the resistivity is scaled from the plasma energy on the Fermi surface's mesh to the converged one. The mean free path isn't scaled, and its change with the mesh isn't given. With an eighth of the points on the mesh for the Fermi surface, the resistivity comes out 2% higher, and changes by up to 2% along single directions, and the wire's differs by 1%. The full mesh's density of states is within 3% of the converged one. The phonons' own mesh wasn't refined. At q = (0, 0, 1.5) and q = (0.5, 0, 0.5) in the reciprocal axes of the cell that is given, where a distortion would double the primitive cell, the phonons are merely interpolated, so an instability there could be missed.", "The remaining notes are on the crystal's structure and ground state.", "The ground state's bands, in r²SCAN, touch or overlap only slightly, and that functional can close a real gap."], "on_the_method": {"known_error": "In our tests it gave 0.35 to 1.6 times the measured resistivities of 37 compounds, and typically 0.85 times. Those runs had passed the checks that this one failed."}}, "run_times": {"this_property": ["r²SCAN single point (4 atoms, 108 k-points): 5 s on 4 vCPUs (Intel Xeon).", "r²SCAN relaxation, 2 runs (4 atoms): 7 s (256 k-points, 4 steps) and 9 s (500 k-points, 3 steps) on 4 vCPUs (Intel Xeon).", "r²SCAN relaxation (4 atoms, 2,916 k-points, 3 steps): 10 s on 16 vCPUs (AMD EPYC).", "r²SCAN DFPT electron–phonon coupling with its ground state, Boltzmann resistivity and Eliashberg equations (4 atoms, 432 k-points, 16-point q-mesh, 8,192-point fine k- and q-mesh): 7.3 min on 16 vCPUs (AMD EPYC).", "Together these used 2.0 vCPU-hours."]}}